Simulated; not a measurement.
{"formula": "NdNiGe3", "space_group": "Cmmm", "property": "Bader charges", "method": {"name": "r²SCAN, with Bader's analysis of the density", "program": "our DFT code", "known_error": "In our tests on ten compounds of lanthanides with 4f in the core, our DFT code's charge on the lanthanide was 0.03 to 0.08 e higher than VASP's, and no other element's differed by more."}, "notes": ["Sites are numbered by element in the order of the structure's list, and are given only where an element's atoms differ by 0.05 e or more.", "A Bader charge is not an oxidation state: in a salt it's usually smaller, and in an alloy it also counts how the atoms share the space.", "Our own script averages the atoms' charges, and gives any maximum of the density on a bond between two like atoms of a non-metal or metalloid to those atoms.", "Electrons between the atoms, as in an electride, count as an atom's unless the density has a maximum there.", "The remaining notes are on the crystal's structure and ground state.", "Nd is calculated as trivalent, with its 4f electrons held in the core, so their moment and levels are left out. Its PAW file is pslibrary's, regenerated with an added f projector that was set by agreement with VASP."], "caution": "The crystal's structure or ground state is in some doubt; see the notes after the results.", "values": {"mean_charges_e": {"Nd": 1.5, "Ni": -0.47, "Ge": -0.34}, "charges_of_unlike_sites_e": {"Ge1": -0.12, "Ge2": -0.1, "Ge3": -0.81}, "mean_basin_volumes_Å3": {"Nd": 19.5, "Ni": 14.1, "Ge": 19.9}}, "structure": {"cell": {"a": 4.131, "b": 21.706, "c": 4.167}, "sites": [["Nd", "4i", 0, 0.1682, 0], ["Ni", "4j", 0, 0.3917, 0.5], ["Ge", "4i", 0, 0.4433, 0], ["Ge", "4j", 0, 0.0567, 0.5], ["Ge", "4j", 0, 0.2842, 0.5]], "relaxed_in": "r²SCAN", "starting_structure": "a calculated one from the Materials Project"}, "ground_state": {"method": "r²SCAN", "program": "our DFT code", "energy_above_hull_meV_per_atom": 2, "magnetic_order_without_4f_moments": "none"}, "notes_on_the_results": {"notes": ["The remaining notes are on the crystal's structure and ground state.", "Learned potentials relaxed some other structures of this formula and put them higher, and DFT didn't calculate them, so one may still be lower."]}, "run_times": {"this_property": ["Our DFT code, r²SCAN single point with Bader charges (10 atoms, 480 k-points): 66 s on 4 vCPUs (AMD EPYC)."]}}